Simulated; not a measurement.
{"formula": "Mo3AuN", "space_group": "Pm-3m", "property": "optical response and colour of a metal", "method": {"name": "r²SCAN", "program": "dft", "known_error": "In our tests on 21 metals, its reflectance near 633 nm missed the measured one by 4 percentage points in the median, but by 19 to 28 in copper, TiN and AuAl₂, and in an earlier test by 38 in VN."}, "notes": ["The spectrum is that of independent particles, without local fields or spin–orbit coupling. The free electrons' damping isn't calculated, but taken as 0.1 eV. The transitions between bands are smeared by 0.1 eV, and their lifetimes, which would smooth peaks and dips, are left out.", "A reflectance is a flat surface's at normal incidence, and the colour is that of its mirror reflection in daylight. They and ε are means over polarisations. The film is free-standing and has that mean ε, and the sunlight is AM1.5G. The sphere is far smaller than the wavelength, and a value for a range is a mean over photon energy. The dip is the lowest clear local minimum from 390 to 750 nm, and its place is only rough.", "r²SCAN puts the filled d bands of Au too high, so any transitions from them begin too low, in a true metal by some tenths of an eV.", "The lowest plasmon is taken as the first energy at which ε₁ rises through zero with an ε₂ under 2, or under 5 if that zero is sharp. The strongest peak of energy loss can lie far higher. Over 8 eV ε₁ often grazes zero, so the plasmon can be many eV wide, and another zero could have counted. Its energy hasn't been tested against measurement."], "values": {"unscreened_plasma_energy_of_free_electrons_eV": 5.36, "lowest_plasmon_eV": 11.74, "interband_onset_eV": null, "reflectance_percent": {"450 nm": 56, "550 nm": 62, "633 nm": 62, "650 nm": 63}, "permittivity_at_633_nm": {"ε1": -5.4, "ε2": 26}, "dip_in_reflectance": {"wavelength_nm": 460, "reflectance_percent": 55}, "interband_ε2": {"0.5 eV": 61, "0.75 eV": 51, "1 eV": 51, "1.25 eV": 41, "1.5 eV": 32, "2 eV": 25, "3 eV": 17, "5 eV": 8.7}, "plasmonic_quality_−ε1/ε2_at_633_nm": 0.21, "colour_CIELAB": {"L*": 83, "a*": -4, "b*": 4, "C*": 5}, "sunlight_absorbed_by_an_opaque_piece_percent": 35, "daylight_through_a_10_nm_film_percent": 16, "absorption_of_a_small_sphere_in_water_um2_per_um3": {"400 to 700 nm": 12, "700 to 1350 nm": 3.7}, "mean_interband_ε2_from_800_to_2500_nm": 46}, "structure": {"cell": {"a": 4.11}, "sites": [["Mo", "3c", 0, 0.5, 0.5], ["Au", "1a", 0, 0, 0], ["N", "1b", 0.5, 0.5, 0.5]], "relaxed_in": "r²SCAN", "starting_structure": "a calculated one from the Open Quantum Materials Database"}, "ground_state": {"method": "r²SCAN", "program": "dft", "energy_above_hull_meV_per_atom": 123, "magnetic_order": "none"}, "notes_on_the_results": {"notes": ["The mean ε₁ first rises through zero at 3.70 eV, but with an ε₂ of 13 that is too damped to count as a plasmon. The lowest zero that is sharp, or has little loss, is the plasmon at 11.74 eV.", "Up to 8 eV, the mean ε₂ of the transitions between bands has a local peak of 12 at 6.7 eV. It is already over 1 at 0.3 eV, the lowest energy that is looked at, so no onset is given. A clear window, in which it stays under 1 just above the plasmon, is looked for only where the plasmon lies under 5 eV.", "The absorption of a small sphere of it in water has no strong, clear peak between 0.5 and 5 eV, but rises to 59 μm² per μm³ by 5 eV. The sphere's plasmon needs ε₁ near −3.5 and a small ε₂."]}, "run_times": {"this_property": ["r²SCAN single point with independent-particle optics (5 atoms, 864 k-points, 73 bands, k·p interpolation between the k-points): 47 s on 4 vCPUs (Intel Xeon)."]}}